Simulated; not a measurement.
{"formula": "Na2CuP", "space_group": "Cmcm", "property": "large polarons", "method": {"name": "r²SCAN, by Fröhlich's model and Feynman's solution of it, from the band masses, the Born charges and the vibrations at Γ", "program": "dft", "known_error": "In our tests on six simple semiconductors and halides, the electrons' coupling lay within 20% of the value that follows from measurements in five (listed by Devreese, arXiv:cond-mat/0004497) and was half of it in CuCl (whose measured phonon we took from memory), and holes, edges of d or f bands and compounds of Pb, Bi or Po weren't tested."}, "notes": ["Masses are in electron masses, at the polar phonons' energy from each band edge, and α is the Fröhlich coupling. The model leaves out short-range forces, which can trap a carrier whatever its α.", "Here k is in the reciprocal vectors of the cell that is given."], "caution": "Some of these results are doubtful; see the notes after them.", "structure": {"cell": {"a": 8.632, "b": 6.928, "c": 5.186}, "sites": [["Na", "8g", 0.1728, 0.3573, 0.25], ["Cu", "4a", 0, 0, 0], ["P", "4c", 0, 0.7398, 0.25]], "relaxed_in": "r²SCAN", "starting_structure": "a measured one from the Crystallography Open Database"}, "values": {"electron_frohlich_coupling": 0.683, "electron_polaron_binding_meV": 19, "electron_polaron_mass_m_e": 0.3, "hole_frohlich_coupling": 0.926, "hole_polaron_binding_meV": 25, "hole_polaron_mass_m_e": 0.82, "mean_longitudinal_polar_phonon_meV": 27}, "ground_state": {"method": "r²SCAN", "program": "dft", "energy_above_hull_meV_per_atom": 0, "magnetic_order": "none"}, "notes_on_the_results": {"notes": ["ε∞ is 8.77 and ε₀ is 14.4, and 1/ε∞ − 1/ε₀, as a mean over directions, is 0.0471. The longitudinal polar modes that screen most lie between 18 and 47 meV.", "Electrons, at Γ: the conductivity mass is 0.26, and α uses ⟨√m⟩² = 0.35. Summed over the polar modes, α is 0.68, and with a mean phonon of 27 meV the length √(ħ/2mω) is 20.1 Å. The polaron is bound by 18.6 meV, and its mass is 0.30. With the band's anisotropy, the coupling is taken to add to the polaron's mass as α = 0.83 would in a round band. By direction and band, the masses run from about 0.11 to 0.88 or more, so one mass stands for them only roughly.", "Holes, at the zone-boundary point k = (1, 0, 0): the conductivity mass is 0.69, and α uses ⟨√m⟩² = 0.72. Summed over the polar modes, α is 0.93, and with a mean phonon of 27 meV the length √(ħ/2mω) is 14.1 Å. The polaron is bound by 25.1 meV, and its mass is 0.82. Another valley at a point near k = (0, 0.57, 0), 0.08 eV further from the gap, is left out.", "With so narrow a calculated gap, ε∞ and a light band's mass can be far off, and the polarons' values with them.", "The remaining notes are on the crystal's structure and ground state.", "At its size, the gap in r²SCAN is typically 20 to 40% too narrow, by our tests, and can be under half the real one."]}, "run_times": {"this_property": ["r²SCAN DFPT Γ-point phonons, permittivity and Born charges with their ground state (8 atoms, 144 k-points, 480-point k-mesh for the density and further k-points of its own for the field's response): 1.9 min on 4 vCPUs (Intel Xeon 6975P-C).", "r²SCAN single point with band energies, 5 runs (8 atoms, 144 k-points): from 4 s (bands at 7 k-points) to 11 s (bands at 56 k-points) on 4 vCPUs, summing to 36 s.", "Together these used 9.8 vCPU-minutes."]}}